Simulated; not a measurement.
{"formula": "Sr2YSbO6", "space_group": "P2_1/c", "property": "point defect", "of": {"defect": "Si on Sb's site"}, "method": {"name": "HSE06 supercell at one k-point, with the atoms held where r²SCAN left them after a search in PBEsol, and corrected for its size", "program": "VASP 6.6.1, with our DFT code for the band gap and the permittivities, and pydefect 0.10.1 for the correction", "known_error": "Only two deep acceptors' levels were checked, which were 0.06 and 0.13 eV deeper than measured; it binds localised holes less deeply than our study in r²SCAN, by up to 2 eV in the widest gaps."}, "notes": ["Charges from +3 to −1 were calculated, in a supercell of 80 atoms whose images lie 11.6 Å apart. There, at one mean-value k-point, away from Γ, VASP relaxed 17 defect structures with PBEsol, and then, with r²SCAN, the best at each charge that the defect held. A relaxation stops, often at its first step in the second functional, once it is predicted to gain under 4 meV more in the first or 8 meV in the second, and that gain is counted. One that runs out of steps may have up to 50 meV left. The size correction (after Kumagai and Oba) uses a static permittivity of 15.4 to 17.5 by axis.", "VASP then ran HSE06 on six of the defect's structures and on the perfect cell, with the atoms held. Those are the states that were stable in r²SCAN or might become so, and the hybrid hasn't tested any other charge. The valence-band top is the perfect cell's highest level, moved by r²SCAN's step from its k-point to the true top, and the gap of 5.8 eV is HSE06's by our DFT code. These values leave out spin–orbit coupling, which hardly changes the ground state's gap.", "Only the nearest neighbours are listed, so longer bonds may be left out.", "The remaining notes are on the crystal's structure and ground state.", "The gap in r²SCAN is typically 20 to 30% too narrow, by our tests."], "caution": "Some of these results are doubtful; see the notes after them.", "structure": {"cell": {"a": 5.814, "b": 5.865, "c": 10.07, "beta": 125.03}, "sites": [["Sr", "4e", 0.2583, 0.0328, 0.7505], ["Y", "2a", 0, 0, 0], ["Sb", "2d", 0.5, 0, 0.5], ["O", "4e", 0.1893, 0.0201, 0.2651], ["O", "4e", 0.2683, 0.7008, 0.039], ["O", "4e", 0.3438, 0.228, 0.0414]], "relaxed_in": "r²SCAN", "starting_structure": "a calculated one from the Materials Project"}, "values": {"host_band_gap_eV": 5.77, "stable_charges": null, "transition_levels": [{"charges": "+2/0", "above_valence_band_eV": null, "below_conduction_band_eV": null}, {"charges": "0/-1", "above_valence_band_eV": 1.31, "below_conduction_band_eV": 4.46}]}, "ground_state": {"method": "r²SCAN", "program": "our DFT code", "energy_above_hull_meV_per_atom": 0, "magnetic_order": "none"}, "notes_on_the_results": {"notes": ["The study in r²SCAN has these doubts. At a charge of +1, but for the move of the valence-band top to HSE06's, holes are bound hardly more deeply than in the perfect crystal, if at all, and may lie on the host. So that charge isn't counted. By this method a hole also traps itself in the perfect crystal, by 0.66 eV, so no more than the rest of its depth binds it to the defect. Whether a charge more positive than 0 is stable isn't known, since that turns on an energy that this method can't give. The hybrid ran only on its structures, so a level beside a charge of +1 isn't settled here either.", "As the Fermi level rises through the gap, the defect's charge seems to go from +2 to 0, then −1. (+2/0) isn't settled, and came out 1.03 eV above the valence-band top and 4.74 eV below the conduction-band bottom. It takes more than one electron at once (negative U), and there the charge +1 lies 0.38 eV higher. (0/−1) lies 1.31 eV above the valence-band top and 4.46 eV below the conduction-band bottom.", "Counting from the valence-band top, the study from r²SCAN's energies, in the same gap, has (+3/+2) at 0.25 eV; (+2/+1) at 0.81 eV; (+1/0) unsettled at 1.02 eV; (0/−1) at 1.65 eV. That study's energy at a charge of 0 isn't plain r²SCAN's, whose self-interaction tends to spread a carrier. The trapped hole's energy is taken from its orbital, as calculated in the same structure without that carrier. Not all of that study's levels are settled.", "At a charge of −1, it has 6 O at 1.85 Å, where Sb had 6 O at 1.99 Å. At a charge of 0, with one unpaired electron and 87% of the atoms' spin on two O, it has 6 O at 1.79 to 1.87 Å, where Sb had 6 O at 1.99 Å. At a charge of +2, with one unpaired electron and 81% of the atoms' spin on four O, it has 6 O at 1.70 to 1.93 Å, where Sb had 6 O at 1.99 Å, and lies 0.3 Å off the site, and two O have formed a bond of 1.50 Å.", "With self-interaction taken out, the study in r²SCAN traps a hole 1.65 eV from the valence-band top, at a charge of 0. Methods can differ by half an eV or more on such a carrier, even on one structure.", "HSE06 often makes so wide a gap too narrow, by a few tenths of an eV or, in the widest, by over 2 eV, so levels may lie further from one edge or both than is given, and one just inside the true gap may be missed.", "The remaining notes are on the crystal's structure and ground state.", "Learned potentials relaxed some other structures of this formula and put them higher, and DFT didn't calculate them, so one may still be lower."]}, "run_times": {"this_property": ["Our DFT code, r²SCAN single point (20 atoms, 36 k-points): 12 s on 4 vCPUs (AMD EPYC).", "Our DFT code, HSE06 single point with band energies (20 atoms, 24 k-points, bands at 4 k-points): 97 s on 16 vCPUs (AMD EPYC).", "Our DFT code, r²SCAN single point with band energies (20 atoms, 64 k-points, bands at 4 k-points): 16 s on 4 vCPUs (AMD EPYC).", "Our DFT code, r²SCAN DFPT Γ-point phonons, permittivity and Born charges with their ground state (20 atoms, 36 k-points, further k-points of its own for the field's response): 40 s on 16 vCPUs (AMD EPYC).", "pydefect, finite-size charge corrections, 30 runs: 2 to 3 s each on 4 vCPUs, summing to 82 s.", "Its runs, timed or not, include those on the perfect crystal, and the semilocal search for the defect's structures."]}}